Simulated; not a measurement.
{"formula": "Y2Ir2In3", "space_group": "C2/m", "property": "relaxed structure and formation energy", "method": {"name": "r²SCAN", "program": "dft", "known_error": "On alloys and other crystals with few anions or none in our tests, it missed measured formation enthalpies by 0.05 eV per atom and volumes by 1.5% on average. Its competing phases and elements may have used any of our builds. Put on one zero, their energies agreed within 0.13 meV per atom in nine of ten, but about one magnetic run in fifty ended in another state."}, "notes": ["A learned potential took the relaxation's first steps, and DFT finished it. No distortion of lower symmetry was looked for, except any that an order of spins or orbitals brings, so the crystal may be unstable against one.", "The values with spin–orbit coupling rest on a further run, with no atom moved. All the others leave it out.", "The hull is built from a list of measured and predicted phases of these elements, in the same method. Most of those were relaxed by a learned potential and then loosely by DFT, which in a few left the potential's cell as it was.", "In our tests the cohesive energies of 22 transition metals missed by 0.4 eV per atom on average, and a compound carries its elements' errors in proportion.", "The states at the Fermi level are averaged over about 0.1 eV.", "A label such as In1 counts that element's sites, in the structure's order.", "The formation energy is relative to hcp Y (ferromagnetic in r²SCAN, unlike the real metal; the moments lower that metal by about 40 meV per Y atom), fcc Ir and tetragonal In.", "Our list of phases has no other structure of this formula, so none was compared."], "structure": {"cell": {"a": 10.176, "b": 4.368, "c": 7.359, "beta": 111.79}, "sites": [["Y", "4i", 0.3483, 0, 0.2072], ["Ir", "4i", 0.3553, 0, 0.8061], ["In", "2a", 0, 0, 0], ["In", "4i", 0.1319, 0, 0.4492]], "relaxed_in": "r²SCAN", "before_relaxation": {"source": "a calculated one from the Alexandria database", "space_group": "C2/m", "cell": {"a": 10.19, "b": 4.405, "c": 7.397, "beta": 111.42}, "sites": [["Y", "4i", 0.3485, 0, 0.2063], ["Ir", "4i", 0.3539, 0, 0.8059], ["In", "2a", 0, 0, 0], ["In", "4i", 0.1309, 0, 0.4487]]}}, "values": {"formation_energy_eV_per_atom": -0.712, "energy_above_hull_meV_per_atom": 17, "cohesive_energy_eV_per_atom": 4.95, "band_gap_eV": 0.0, "states_at_fermi_level_per_eV_per_atom": 0.46, "unenhanced_sommerfeld_coefficient_mJ_per_K2_per_mol_of_atoms": 1.07, "density_g_per_cm3": 9.91, "volume_Å3_per_atom": 21.69, "magnetic_order": "none", "formation_energy_with_spin_orbit_eV_per_atom": -0.704, "band_gap_with_spin_orbit_eV": 0.0, "states_at_fermi_level_with_spin_orbit_per_eV_per_atom": 0.46, "dimensions_of_bonding": 3, "is_polar": false, "nearest_neighbours_Å": {"Ir–In": 2.72, "Y–Ir": 2.98}, "neighbours": {"Y": "4 Ir (1 at 2.98, 2 at 2.99 and 1 at 3.05 Å), 8 In at 3.29 to 3.53 Å and 2 Y at 3.68 Å", "Ir": "5 In (2 at 2.72, 1 at 2.76 and 2 at 2.92 Å), 4 Y (1 at 2.98, 2 at 2.99 and 1 at 3.05 Å) and 1 Ir at 3.25 Å", "In1": "4 Ir at 2.72 Å, 2 In at 3.07 Å and 6 Y (2 at 3.30 and 4 at 3.35 Å) [distorted icosahedron]", "In2": "3 Ir (1 at 2.76 and 2 at 2.92 Å), 4 In (1 at 3.04, 1 at 3.07 and 2 at 3.13 Å) and 5 Y (2 at 3.29, 1 at 3.31 and 2 at 3.53 Å) [distorted cuboctahedron]"}, "lowest_mixture_of_other_formulas": [{"formula": "YIrIn2", "space_group": "Cmcm", "share_of_atoms": 0.571, "formation_energy_eV_per_atom": -0.673, "structure_is_by_analogy": true}, {"formula": "YIrIn", "space_group": "P-62m", "share_of_atoms": 0.429, "formation_energy_eV_per_atom": -0.803, "structure_is_by_analogy": true}], "energy_above_that_mixture_meV_per_atom": 17}, "notes_on_the_results": {"notes": ["The relaxed crystal is itself among the listed phases, one from Alexandria.", "No lower state came from starting with parallel or opposed spins."]}, "run_times": {"relaxation_and_ground_state": ["The learned potential PET-MAD, first guess at the structure, which DFT may not use (7 atoms): 14 s on 4 vCPUs (AMD EPYC).", "r²SCAN single point, 10 runs (7 atoms): from 8 s (240 k-points, light settings) to 23 s (240 k-points, spin-polarised, light settings) on 4 vCPUs (AMD EPYC), summing to 2.4 min.", "r²SCAN single point, 4 runs (14 atoms, spin-polarised, light settings): from 11 s (120 k-points) to 18 s (96 k-points) on 16 vCPUs (AMD EPYC), summing to 57 s.", "r²SCAN relaxation, 2 runs (7 atoms): 11 s (240 k-points, 6 steps) and 17 s (576 k-points, 5 steps) on 16 vCPUs (AMD EPYC).", "r²SCAN single point with band energies (7 atoms, 288 k-points, bands at 424 k-points): 15 s on 16 vCPUs (AMD EPYC).", "r²SCAN single point with density of states (7 atoms, 135 k-points, 1,080-point k-mesh for the density of states): 7 s on 16 vCPUs (AMD EPYC).", "r²SCAN+SOC single point with density of states (7 atoms, 135 k-points, 1,080-point k-mesh for the density of states): 17 s on 16 vCPUs (AMD EPYC).", "Together these used 43 vCPU-minutes."]}}